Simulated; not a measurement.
{"material": "amorphous C₄₂H₃₉Si₁₉ at 1.984 g/cm³", "nominal_atomic_percent": {"C": 42.0, "H": 39.0, "Si": 19.0}, "how_its_cells_were_made": "Learned potentials (NEPs) cooled 6 melts of about 138 atoms (starting temperature 3500 to 4000 K) at 7.7 to 8.8 K/ps, at the stated density. Of several coolings of each, the amorphous one of lowest energy was annealed by the learned potential PET-MAD. The amorphous ones were 6 from the NEP fitted to PBEsol. VASP, in r²SCAN+rVV10 without spin, then relaxed each glass's atoms at 0 K. Springs hindered gas molecules from forming while it was hot. The density is an input. So fast a quench leaves far more dangling bonds than a real film has, and the composition may really crystallise or unmix.", "remarks": ["Some of these results are doubtful; see the notes after them."], "cell": "Number 6 of 6. One cell's values scatter about the glass's.", "atoms_in_the_cell": {"C": 59, "H": 54, "Si": 27}, "structure": {"method": "A learned potential's quench, last relaxed in r²SCAN+rVV10 by our DFT code.", "cubic_cell_side_angstrom": 10.839, "positions_angstrom": {"C": [[6.7, 9.68, 1.31], [3.87, 0.19, 6.55], [6.03, 10.81, 0.54], [10.43, 3.44, 10.42], [8.13, 6.79, 8.12], [6.54, 10.62, 5.12], [1.46, 4.54, 6.66], [3.45, 1.61, 7.04], [1.39, 6.04, 4.79], [5.47, 5.94, 6.76], [2.29, 9.26, 9.8], [1.83, 5.88, 6.22], [1.32, 4.61, 4.24], [2.94, 10.04, 6.75], [8.83, 1.05, 3.9], [5.92, 8.86, 7.56], [4.64, 10.64, 10.71], [6.72, 2.8, 5.47], [2.54, 4.86, 8.84], [0.47, 6.19, 0.87], [1.6, 10.21, 0.02], [2.53, 4.67, 10.36], [10.83, 6.63, 4.65], [5.98, 1.99, 2.86], [6.53, 6.44, 2.24], [3.0, 1.26, 8.5], [2.63, 6.38, 8.49], [3.9, 4.68, 1.79], [4.51, 7.98, 5.14], [1.6, 4.14, 7.94], [3.6, 2.75, 4.23], [2.92, 2.06, 1.31], [3.6, 10.66, 2.74], [6.45, 3.33, 2.54], [4.57, 7.21, 10.75], [7.7, 7.78, 5.29], [9.82, 5.83, 5.5], [10.77, 8.86, 8.36], [9.95, 8.64, 7.06], [4.61, 8.41, 8.2], [7.7, 3.58, 8.19], [6.16, 0.89, 8.12], [1.74, 6.88, 1.44], [4.91, 2.94, 9.94], [7.31, 5.54, 10.55], [7.42, 8.56, 0.51], [9.25, 10.4, 4.1], [8.7, 9.57, 7.12], [2.43, 6.77, 7.04], [0.26, 10.4, 8.26], [5.44, 5.43, 8.17], [1.15, 3.66, 5.49], [4.98, 5.28, 5.66], [0.51, 2.12, 2.35], [4.47, 2.8, 7.04], [0.19, 9.75, 0.53], [1.68, 2.93, 1.84], [8.19, 9.06, 10.11], [0.07, 6.91, 10.38]], "H": [[10.63, 8.98, 6.26], [5.89, 10.08, 4.43], [0.79, 1.37, 3.08], [10.31, 10.32, 4.37], [2.09, 6.69, 4.25], [7.0, 4.64, 0.25], [9.44, 1.68, 4.56], [9.1, 5.29, 4.89], [6.76, 0.32, 10.63], [8.18, 8.18, 1.23], [7.49, 3.55, 2.81], [10.84, 1.6, 1.53], [9.0, 6.73, 8.8], [1.81, 6.75, 2.52], [5.99, 9.23, 2.01], [10.42, 10.64, 0.74], [5.99, 0.81, 1.25], [9.14, 9.85, 3.15], [7.75, 7.27, 4.33], [10.81, 10.78, 7.28], [8.36, 5.7, 10.83], [8.57, 3.58, 7.52], [2.44, 2.04, 9.03], [10.55, 6.61, 3.59], [6.34, 3.53, 1.46], [8.28, 10.16, 10.15], [7.04, 0.48, 8.62], [10.6, 2.77, 2.82], [7.44, 3.6, 5.29], [0.03, 7.69, 4.92], [10.32, 5.11, 6.15], [5.96, 3.15, 10.17], [1.27, 3.14, 8.21], [6.35, 7.28, 2.92], [10.45, 6.2, 9.68], [0.24, 9.21, 1.48], [0.12, 3.26, 5.51], [1.73, 7.96, 1.27], [9.56, 3.33, 0.24], [10.12, 3.99, 9.53], [9.05, 1.38, 2.89], [1.34, 0.31, 10.34], [4.31, 9.85, 2.87], [0.41, 4.54, 3.62], [1.55, 0.97, 5.04], [8.01, 3.04, 9.09], [2.76, 10.52, 3.43], [8.93, 10.56, 7.52], [7.45, 10.17, 1.94], [10.48, 6.27, 1.58], [10.57, 0.17, 8.99], [10.74, 2.44, 10.1], [4.47, 8.84, 4.47], [7.58, 6.15, 2.37]], "Si": [[4.92, 3.46, 5.39], [8.07, 9.61, 5.35], [1.36, 7.72, 9.18], [5.67, 10.57, 6.75], [6.06, 7.63, 6.15], [4.17, 1.62, 2.85], [3.26, 6.05, 0.68], [3.44, 8.29, 6.66], [2.08, 10.48, 8.33], [7.19, 5.32, 8.72], [3.05, 0.19, 0.98], [10.05, 8.61, 10.14], [2.66, 3.94, 3.08], [0.98, 4.31, 0.49], [4.3, 3.97, 8.43], [6.41, 2.51, 7.29], [4.1, 8.99, 9.97], [4.7, 1.15, 9.36], [7.59, 8.63, 8.36], [6.36, 6.98, 0.48], [3.7, 3.44, 0.38], [7.0, 1.38, 4.3], [2.34, 2.15, 5.49], [8.96, 7.1, 6.5], [4.42, 6.76, 8.94], [5.41, 5.03, 2.74], [4.36, 6.32, 4.37]]}}, "density": {"method": "It's an input.", "g_per_cm3": 1.98}, "pressure": {"method": "The static pressure at that density, in r²SCAN+rVV10 by our DFT code.", "known_error": "It was within 1.5 GPa of VASP's in 19 films. It depends on the quench, and isn't a prediction of a deposited film's stress.", "gpa": 2.4}, "thermal_conductivity": {"method": "Calculated by the harmonic theory of Allen and Feldman, in r²SCAN+rVV10 without spin, by our plane-wave PAW DFT code. That relaxed the cell's atoms again at its volume, to 0.003 eV/Å, and found its force constants by perturbation theory, at 500 eV and the k-point (¼, ¼, ¼). They were interpolated to 4×4×4 wavevectors, with the long-ranged forces of the Born charges. A mode's diffusivity sums its couplings to the others by the heat flux, and we gave that sum's delta function a Gaussian's standard deviation of 1.9 meV, which is four spacings of the lower half of the modes. The modes have Bose–Einstein statistics, and the structure is frozen at every temperature. Anharmonicity, the long free paths of sound waves, any electrons' heat and a film's interfaces are left out.", "known_error": "It failed its check, and can read far too low. For 17 films of silicon nitride, silicon and carbon at room temperature, it gave a median 0.7 of the measured value, and 0.4 to 1.0 for eight in ten. It told them apart no better than one constant does. Hydrogenated silicon came out at a third of the measured value, and a bulk diamond-like carbon at under a tenth. Three carbon films read 0.8 to 1.5 at room temperature, and 0.4 to 0.9 at 100 K.", "cautions": ["Some of these results are doubtful; see the notes after them."], "at_300_k_w_per_m_k": 0.679, "along_x_y_and_z_at_300_k_w_per_m_k": [0.543, 0.859, 0.635], "by_temperature_w_per_m_k": {"100 K": 0.297, "150 K": 0.441, "200 K": 0.545, "250 K": 0.622, "300 K": 0.679, "400 K": 0.754, "500 K": 0.799, "600 K": 0.827}, "notes_on_the_results": {"cautions": ["In this cell, halving or doubling the Gaussian changes the value at 100 K by 11%."]}}, "dielectric_response": {"method": "Perturbation theory in r²SCAN+rVV10 by our DFT code, on a shifted 2×2×2 mesh, with the ions' part from the harmonic modes at Γ. One soft mode can dominate that part in a cell.", "known_error": "These weren't checked against measurements, and defect levels in a quenched cell's gap can inflate them. In 16 cells the electronic constant was a median 7% above that of a method in VASP, and the static one 11%.", "electronic_dielectric_constant": 4.98, "static_dielectric_constant": 6.42, "mean_born_charges_e": {"C": -0.97, "H": -0.03, "Si": 2.17}}, "notes_on_the_results": {"remarks": ["The cells together hold free molecules, which a real film might lose: 1 CH4."]}, "run_times": ["r²SCAN+rVV10 relaxation, perturbation theory with a field and Allen–Feldman sums in our DFT code (140 atoms): 817 s on 16 vCPUs (AMD EPYC)."]}